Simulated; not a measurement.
{"formula": "PbBiVO5", "space_group": "P-1", "property": "elastic stiffness", "method": {"name": "r²SCAN, from the stresses under strains of about 1% with the atoms relaxed, at 0 K", "program": "dft", "known_error": "In our tests of r²SCAN on semiconductors and insulators without moments, the bulk modulus was typically 6% from the measured one (167 crystals), and the shear modulus 4%, mostly too high (57)."}, "notes": ["The constants are the independent ones, in Voigt's notation, with x along a and y in the plane of a and b.", "The first three moduli are a polycrystal's, as Hill's means of Reuss's and Voigt's bounds, and they give the sound speeds and the Debye temperature. The hydrostatic bulk modulus is a single crystal's, in the limit of zero pressure. The minimum conductivity is Cahill's estimate of what vibrations alone would carry in the same solid fully disordered, at high temperature, and isn't the crystal's.", "An elastically stable crystal can still have unstable vibrations.", "The values leave out spin–orbit coupling.", "The remaining notes are on the crystal's structure and ground state.", "With spin–orbit coupling a gap in r²SCAN is usually too narrow, so it needn't be nearer the real one than the gap without."], "caution": "Some of these results are doubtful; see the notes after them.", "structure": {"cell": {"a": 5.877, "b": 7.129, "c": 7.181, "alpha": 105.46, "beta": 111.28, "gamma": 99.47}, "sites": [["Pb", "2i", 0.1669, 0.1127, 0.3206], ["Bi", "2i", 0.4087, 0.7442, 0.9654], ["V", "2i", 0.1766, 0.6543, 0.3661], ["O", "2i", 0.0423, 0.4007, 0.2025], ["O", "2i", 0.0551, 0.2327, 0.6383], ["O", "2i", 0.2588, -0.0057, 0.9587], ["O", "2i", 0.3652, 0.6764, 0.622], ["O", "2i", 0.3717, 0.792, 0.2889]], "relaxed_in": "r²SCAN", "starting_structure": "a calculated one from the Materials Project"}, "values": {"bulk_modulus_GPa": 23.3, "shear_modulus_GPa": 17.6, "young_modulus_GPa": 42.3, "poisson_ratio": 0.2, "elastically_stable": true, "elastic_constants_GPa": {"C11": 32.4, "C12": 19.5, "C13": 17.0, "C22": 89.3, "C23": 10.5, "C33": 90.7, "C44": 21.4, "C55": 35.5, "C66": 18.7, "C14": -10.8, "C15": -4.7, "C16": 12.3, "C24": 0.3, "C25": 11.5, "C26": -5.4, "C34": -6.7, "C35": -18.1, "C36": 13.3, "C45": 15.3, "C46": 3.0, "C56": 5.2}, "density_g_per_cm3": 7.03, "hydrostatic_bulk_modulus_GPa": 12.6, "bulk_modulus_bounds_GPa": [12.6, 34.0], "shear_modulus_bounds_GPa": [9.1, 26.1], "universal_anisotropy_index": 11, "bulk_over_shear_modulus": 1.32, "young_moduli_along_x_y_z_GPa": [9.6, 43.4, 59.8], "linear_compressibilities_along_x_y_z_per_TPa": [78.2, -14.7, 16.0], "longitudinal_sound_speed_km_per_s": 2.58, "transverse_sound_speed_km_per_s": 1.58, "mean_sound_speed_km_per_s": 1.75, "debye_temperature_K": 206, "minimum_lattice_thermal_conductivity_W_per_m_K": 0.5}, "ground_state": {"method": "r²SCAN", "program": "dft", "energy_above_hull_meV_per_atom": 0, "magnetic_order": "none"}, "notes_on_the_results": {"notes": ["The crystal is so anisotropic that its polycrystal's moduli are only a rough guide.", "The remaining notes are on the crystal's structure and ground state.", "Without spin–orbit coupling, a wide gap in r²SCAN of an oxide of Bi is typically within about 10% of the measured edge of absorption."]}, "run_times": {"this_property": ["r²SCAN relaxation in a fixed cell for the elastic constants, 7 runs (16 atoms, 80 k-points): from 4 s (6 steps) to 7 s (7 steps) on one H100 GPU, summing to 32 s.", "r²SCAN relaxation in a fixed cell for the elastic constants, 5 runs (16 atoms, 80 k-points): from 19 s to 28 s (both of those: 7 steps) on 16 vCPUs, summing to 2.1 min.", "r²SCAN relaxation in a fixed cell for the elastic constants (16 atoms, 80 k-points, 4 steps): 2.9 min on 4 vCPUs (AMD EPYC 7R43).", "Together these used 45 vCPU-minutes and 32 s of an H100."]}}